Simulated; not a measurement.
{"formula": "NaErP2S6", "space_group": "P-1", "property": "electric field gradients and quadrupole couplings", "method": {"name": "r²SCAN", "program": "our DFT code", "known_error": "In our tests on 74 crystals, 83 quadrupole couplings of various elements lay typically 10% from the measured ones, and within 25% four times in five, though small ones can be far off."}, "notes": ["The gradients are for atoms at rest. Vzz is the tensor's principal value of largest size. A coupling is the size of eQVzz/h, for the isotope's tabulated quadrupole moment Q (Stone, IAEA, INDC(NDS)-0833, 2021). A site's number counts its element's sites in the structure's order.", "Any hyperfine field from the 4f moments of Er is left out.", "The remaining notes are on the crystal's structure and ground state.", "Er is calculated as trivalent, with its 4f electrons held in the core, so their moment and levels are left out. Its PAW file is pslibrary's, regenerated with an added f projector that was set by agreement with VASP.", "The gap in r²SCAN is usually too narrow, but the 4f levels that are left out, above all Pr's and Tb's, can really lie inside a wide gap, and make the real one narrower still."], "caution": "Some of these results are doubtful; see the notes after them.", "structure": {"cell": {"a": 6.901, "b": 7.11, "c": 9.154, "alpha": 86.94, "beta": 88.1, "gamma": 87.94}, "sites": [["Na", "2i", 0.032, 0.1039, 0.2235], ["Er", "2i", 0.4754, 0.6189, 0.2469], ["P", "2i", 0.1498, 0.5386, 0.5268], ["P", "2i", 0.4339, 0.8922, 0.9351], ["S", "2i", 0.1532, 0.5325, 0.7479], ["S", "2i", 0.1987, 0.7903, 0.4256], ["S", "2i", 0.2054, 0.7984, 0.0596], ["S", "2i", 0.3337, 0.3362, 0.4474], ["S", "2i", 0.3573, 0.3188, 0.0614], ["S", "2i", 0.3715, 0.0219, 0.7412]], "relaxed_in": "r²SCAN", "starting_structure": "a calculated one from the Materials Project"}, "values": {"sites": {"Na": {"Vzz_1e21_V_per_m2": 0.69, "asymmetry": 0.71, "Vzz_axis": "at 84° to its shortest bond (to S)", "isotope": "23Na", "quadrupole_coupling_size_MHz": 1.73, "highest_NQR_line_MHz": 0.935}, "Er": {"Vzz_1e21_V_per_m2": null}, "P1": {"Vzz_1e21_V_per_m2": 0.69, "asymmetry": 0.93}, "P2": {"Vzz_1e21_V_per_m2": 1.17, "asymmetry": 0.33}, "S1": {"Vzz_1e21_V_per_m2": 17.6, "asymmetry": 0.3, "isotope": "33S", "quadrupole_coupling_size_MHz": 29.6, "highest_NQR_line_MHz": 15.0}, "S2": {"Vzz_1e21_V_per_m2": 17.6, "asymmetry": 0.26, "isotope": "33S", "quadrupole_coupling_size_MHz": 29.5, "highest_NQR_line_MHz": 14.9}, "S3": {"Vzz_1e21_V_per_m2": 17.7, "asymmetry": 0.24, "isotope": "33S", "quadrupole_coupling_size_MHz": 29.8, "highest_NQR_line_MHz": 15.0}, "S4": {"Vzz_1e21_V_per_m2": 16.9, "asymmetry": 0.11, "isotope": "33S", "quadrupole_coupling_size_MHz": 28.4, "highest_NQR_line_MHz": 14.2}, "S5": {"Vzz_1e21_V_per_m2": 17.1, "asymmetry": 0.25, "isotope": "33S", "quadrupole_coupling_size_MHz": 28.8, "highest_NQR_line_MHz": 14.5}, "S6": {"Vzz_1e21_V_per_m2": 18.4, "asymmetry": 0.24, "isotope": "33S", "quadrupole_coupling_size_MHz": 31.0, "highest_NQR_line_MHz": 15.6}}}, "ground_state": {"method": "r²SCAN", "program": "our DFT code", "energy_above_hull_meV_per_atom": 0, "magnetic_order_without_4f_moments": "none"}, "notes_on_the_results": {"notes": ["In 10²¹ V/m², Vzz comes out as −9.47 (asymmetry 0.87) at Er. That isn't given as a value, since the 4f electrons are frozen as a round shell, which leaves out their own gradient.", "Where the asymmetry is near 1, Vzz's sign and axis say little."]}, "run_times": {"this_property": ["Our DFT code, r²SCAN single point with electric field gradients (20 atoms, 96 k-points): 16 s on 16 vCPUs (AMD EPYC)."]}}